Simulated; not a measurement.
{"property": "adsorption energy", "adsorbate": "SOCl2", "adsorbate_name": "thionyl chloride", "adsorbate_formula": "Cl2OS", "surface": "bare RuAl(110)", "series": ["Adsorption of chlorinating gases on bare RuAl(110), changing the gas", "Adsorption of compounds of S on bare RuAl(110), changing the ligands", "Adsorption of SOCl2 on bare silicides and aluminides, changing the compound"], "definition": "The energy of the slab with one adsorbate, less those of the relaxed clean slab and the free adsorbate, so that a negative one means binding. It has no zero-point, thermal or spin–orbit term.", "method": "Plane-wave PAW DFT, with a dipole correction and Gaussian smearing of 0.2 eV, extrapolated to none. r²SCAN+rVV10 relaxed the slabs at a cutoff of 570 eV with a shifted 2×2 mesh, and their energies are single points with a Γ-centred 3×3 mesh. rev-vdW-DF2 and vdW-DF2 each relaxed the lowest structure and its references again, with no search of its own (so a looser form may be lower in it) and with the slab scaled to its own lattice, at 510 eV (570 for vdW-DF2). The free adsorbate is in a box, at Γ with 0.01 eV of smearing. The DFT code's cutoffs are the middle of a smooth edge, and its single points have its search for lower electronic states. The slab's runs have no spin, though r²SCAN+rVV10 would lower the clean one's free energy at this smearing by 0.04 eV by making it magnetic, which is probably an artefact.", "slab": "The slab was cut from the bulk crystal, with 4 atomic layers. The lowest 2 are held at the bulk's places. Its cell has 32 Ru and 32 Al, and one adsorbate on one side, which is 1.00 per nm².", "search": "The learned potential PET-MAD with D3 and another learned potential proposed poses from 208 starts and 48 further moves. DFT took a few steps in 13 trials, and went on to relax 9. The search was for the whole molecule, and didn't look for its reactions, whose products may lie much lower. Whichever whole structure was lowest was relaxed further, with a tolerance of 0.005 eV/Å, and 1 that then reacted was dropped, with any similar ones. Starts were put in contact, so a barrier may lie between the gas and a structure here.", "known_errors": "Against 21 measured energies of atoms, CH₃, CO and NO on late transition metals, most at a higher coverage than ours, r²SCAN+rVV10 failed our check. It missed them by 0.55 eV on average (23% of their mean), always binding too strongly, and changes between like cases by 0.14 eV (38%). The other methods' errors in the energies were 20% in rev-vdW-DF2, 8% in vdW-DF2 and 8% in RPBE. For CO and NO alone r²SCAN+rVV10's error was 51%, and it put CO on another site on 4 of 5 metals where it is measured on top. None of those adsorbates had Cl or S. Against the RPA on its own structures, on Cu, Ru, Mo and TiN, r²SCAN+rVV10 bound molecules more strongly by 0.42 eV on average (44%, in 38 cases), and atoms and radicals by 0.45 eV (12%, in 17). rev-vdW-DF2 did so by 21% and 13%. In 70 random cases, two searches that were at least as thorough as this one differed by over 0.05 eV in five (by up to 1.2 eV, or about 50%), and in a sixth only one of them found a minimum with the molecule whole. So a lower structure is missed in a few per cent or more. In 25 cases, 1.3 to 2 times the area moved the energy by 0.02 eV on average (1%), and 0.19 at most. On ten metallic faces two more held layers moved CO's and O's energies by 0.06 eV on average (2%), and by 0.13 at most.", "outcome": "Each start reacted when DFT relaxed it, or ended in or near a structure that reacted when it was relaxed further, so there is no value for the whole adsorbate. The rest is for the lowest product of those starts or of the same at other sites, which needn't be the lowest that there is.", "energy_of_that_product_eV": {"r²SCAN+rVV10": -8.59, "rev-vdW-DF2": -7.79, "vdW-DF2": -7.05}, "agreement": "The 3 functionals agree on the sign. They span 1.54 eV, or 18% of r²SCAN+rVV10's value.", "in_r²SCAN+rVV10": {"geometry": {"about": "A bond here is a distance within 0.4 Å of the sum of two covalent radii, or 0.3 Å with H.", "binding": "It is split into S (bonded to the surface's Al and Ru), O (bonded to the surface's Al and Ru) and 2 × Cl (bonded to the surface's Al and Ru). Within the adsorbate 1 S–O and 2 S–Cl bonds opened.", "bonds_to_the_surface": {"adsorbate S (which had bonds to 2 Cl and 1 O) to surface Ru": {"ang": [2.29, 2.31], "bond_index_ICOBI": [0.58, 0.57]}, "adsorbate O (which had bonds to 1 S) to surface Al": {"ang": [1.82, 1.84], "bond_index_ICOBI": [0.59, 0.58]}, "adsorbate Cl (which had bonds to 1 S) to surface Ru": {"ang": [2.47, 2.48, 2.5, 2.51], "bond_index_ICOBI": [0.27, 0.27, 0.24, 0.24]}, "adsorbate S (which had bonds to 2 Cl and 1 O) to surface Al": {"ang": [2.31], "bond_index_ICOBI": [0.68]}, "adsorbate O (which had bonds to 1 S) to surface Ru": {"ang": [2.22, 2.36], "bond_index_ICOBI": [0.26, 0.17]}, "adsorbate Cl (which had bonds to 1 S) to surface Al": {"ang": [2.35, 2.38], "bond_index_ICOBI": [0.5, 0.47]}}, "height_of_its_lowest_O_over_the_outermost_Al_and_Ru_ang": 1.0, "largest_move_in_the_slab_but_for_H_ang": {"Al": 0.13}, "shortest_distance_to_its_periodic_images_ang": 5.36}, "rVV10's_term_within_the_whole_eV": -0.54, "bader_charges_e": {"net_on_the_adsorbate's_atoms": -3.63, "at_its_closest_bonds_before_and_after": {"adsorbate S (which had bonds to 2 Cl and 1 O)": [1.76, -0.83], "adsorbate Cl (which had bonds to 1 S)": [-0.27, -0.66], "surface Al": [1.72, 2.11], "adsorbate O (which had bonds to 1 S)": [-1.23, -1.47]}}, "dipole_of_the_free_adsorbate_debye": 1.26, "work_function_clean_and_covered_eV": [4.82, 5.04], "d_band_centre_of_the_clean_site_from_the_fermi_level_eV": {"Ru": -0.92}, "other_relaxed_structures": [{"binding": "It is split into S (bonded to the surface's Al and Ru), O (bonded to the surface's Al and Ru), Cl (bonded to the surface's Al and Ru) and Cl (bonded to the surface's Ru). Within the adsorbate 1 S–O and 2 S–Cl bonds opened.", "energy_from_the_same_zero_eV": -8.45}], "structure": {"about": "In Å, from the slab's nearest atom, with z along the outward normal.", "cell_ang": [[11.907, 0.0, 0.0], [-5.954, 8.42, 0.0], [0.0, 0.0, 27.0]], "adsorbate": ["S -0.11 -2.70 1.56", "O -1.55 0.07 0.95", "Cl -3.07 -5.47 1.81", "Cl -6.05 -2.90 1.76"], "nearest_atoms_of_the_slab": ["Al 0.00 0.00 0.00", "Al -3.16 -0.01 0.05", "Ru -1.59 2.03 -0.09", "Ru 1.46 -2.13 -0.01", "Al -0.14 -4.33 -0.06", "Ru -1.66 -2.08 -0.04", "Al -3.10 -4.12 -0.11", "Al -6.08 -4.35 -0.12", "Ru -4.57 -2.06 -0.03", "Ru -7.62 -2.12 0.01", "Ru -1.62 -6.40 -0.01", "Ru -4.52 -6.38 -0.02", "Ru -1.60 -0.02 -2.14", "Al -6.10 -0.01 -0.11", "Al -3.08 -8.48 -0.12", "Al -0.12 -2.13 -2.14", "Ru -4.59 2.03 -0.09", "Al -9.00 -4.33 -0.11"]}}, "as_the_other_functionals_relaxed_it": {"rev-vdW-DF2": {"lattice_longer_by_percent": 0.5, "bond_from_its_S_to_Ru_ang": 2.31}, "vdW-DF2": {"lattice_longer_by_percent": 2.7, "bond_from_its_S_to_Ru_ang": 2.38}}, "orbital_levels_from_the_vacuum_eV": {"about": "An empty level within 1.2 eV of the vacuum is left out.", "r²SCAN+rVV10": {"free_adsorbate": {"highest_filled": -7.91, "lowest_empty": -3.48}}}, "runs_below": "They are those on the slab with its adsorbate, and any that ran out of memory. The references' had like inputs, and are left out with their warnings. The first steps were stopped after six on purpose, which the DFT code can call a failure.", "run_times": ["relaxations with a learned potential, and not DFT (68 atoms): 39 s on one shared H100.", "search for poses with the learned potential PET-MAD-S 1.6.0 and D3 (68 atoms): 479 s on 16 vCPUs (Intel Xeon).", "r²SCAN+rVV10 first steps from several poses in the DFT code, 5 runs (68 atoms): 172 to 1,332 s each on 8 vCPUs (AMD EPYC, Intel Xeon).", "r²SCAN+rVV10 relaxation, 6 runs (68 atoms): 125 to 1,076 s each on 8 vCPUs (AMD EPYC, Intel Xeon).", "r²SCAN+rVV10 forces at displaced structures, for vibrations, in the DFT code (68 atoms): 2,088 s on 8 vCPUs (AMD EPYC).", "r²SCAN+rVV10 single point, 4 runs (68 atoms): 213 to 748 s each on 8 vCPUs (AMD EPYC, Intel Xeon).", "rev-vdW-DF2 relaxation (68 atoms): 129 s on 8 vCPUs (Intel Xeon).", "rev-vdW-DF2 single point (68 atoms): 48 s on 8 vCPUs (AMD EPYC).", "vdW-DF2 relaxation (68 atoms): 146 s on 8 vCPUs (AMD EPYC).", "vdW-DF2 single point (68 atoms): 72 s on 8 vCPUs (AMD EPYC)."]}